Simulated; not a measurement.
{"formula": "Sc3RuGa2AlGe2", "space_group": "Amm2", "property": "relaxed structure and formation energy", "method": {"name": "r²SCAN", "program": "dft", "known_error": "On alloys and other crystals with few anions or none in our tests, it missed measured formation enthalpies by 0.05 eV per atom and volumes by 1.5% on average. Its competing phases and elements may have used any of our builds. Put on one zero, their energies agreed within 0.13 meV per atom in nine of ten, but about one magnetic run in fifty ended in another state."}, "notes": ["A learned potential took the relaxation's first steps, and DFT finished it. No distortion of lower symmetry was looked for, except any that an order of spins or orbitals brings, so the crystal may be unstable against one.", "The hull is built from a list of measured and predicted phases of these elements, in the same method. Most of those were relaxed by a learned potential and then loosely by DFT, which in a few left the potential's cell as it was.", "In our tests the cohesive energies of 22 transition metals missed by 0.4 eV per atom on average, and a compound carries its elements' errors in proportion.", "The states at the Fermi level are averaged over about 0.1 eV.", "A label such as Sc1 counts that element's sites, in the structure's order.", "Our list of phases has no other structure of this formula, so none was compared."], "structure": {"cell": {"a": 4.079, "b": 11.568, "c": 6.619}, "sites": [["Sc", "2a", 0, 0, 0], ["Sc", "4d", 0, 0.2091, 0.3749], ["Ru", "2a", 0, 0, 0.5801], ["Ga", "4e", 0.5, 0.12, 0.6986], ["Al", "2b", 0.5, 0, 0.3518], ["Ge", "4e", 0.5, 0.1648, 0.0842]], "relaxed_in": "r²SCAN", "before_relaxation": {"source": "a calculated one from the Open Quantum Materials Database", "space_group": "Amm2", "cell": {"a": 4.09, "b": 11.644, "c": 6.656}, "sites": [["Sc", "2a", 0, 0, 0], ["Sc", "4d", 0, 0.2086, 0.3765], ["Ru", "2a", 0, 0, 0.5805], ["Ga", "4e", 0.5, 0.1203, 0.6999], ["Al", "2b", 0.5, 0, 0.3511], ["Ge", "4e", 0.5, 0.1647, 0.0856]]}}, "values": {"formation_energy_eV_per_atom": -0.797, "energy_above_hull_meV_per_atom": 5, "cohesive_energy_eV_per_atom": 4.73, "band_gap_eV": 0.0, "states_at_fermi_level_per_eV_per_atom": 0.24, "unenhanced_sommerfeld_coefficient_mJ_per_K2_per_mol_of_atoms": 0.56, "density_g_per_cm3": 5.82, "volume_Å3_per_atom": 17.35, "magnetic_order": "none", "dimensions_of_bonding": 3, "is_polar": true, "nearest_neighbours_Å": {"Ru–Al": 2.54, "Ru–Ga": 2.59, "Al–Ge": 2.6, "Sc–Ru": 2.77}, "neighbours": {"Sc1": "1 Ru at 2.78 Å, 4 Ge at 2.85 Å, 2 Al at 3.10 Å, 4 Ga at 3.17 Å and 4 Sc at 3.47 Å", "Sc2": "1 Ru at 2.77 Å, 4 Ge (2 at 2.85 and 2 at 2.86 Å), 4 Ga (2 at 3.07 and 2 at 3.13 Å), 2 Al at 3.17 Å and 4 Sc (2 at 3.44 and 2 at 3.47 Å)", "Ru": "2 Al at 2.54 Å, 4 Ga at 2.59 Å and 3 Sc (2 at 2.77 and 1 at 2.78 Å)", "Ga": "2 Ru at 2.59 Å, 2 Ge at 2.60 Å, 1 Al at 2.68 Å, 1 Ga at 2.78 Å and 6 Sc (2 at 3.07, 2 at 3.13 and 2 at 3.17 Å)", "Al": "2 Ru at 2.54 Å, 2 Ge at 2.60 Å, 2 Ga at 2.68 Å and 6 Sc (2 at 3.10 and 4 at 3.17 Å)", "Ge": "1 Al at 2.60 Å, 2 Ga at 2.60 Å and 6 Sc (4 at 2.85 and 2 at 2.86 Å)"}, "shortest_distances_of_other_pairs_Å": {"Ge–Ge": 3.81}, "lowest_mixture_of_other_formulas": [{"formula": "Sc3RuGa3Ge2", "space_group": "P-62m", "share_of_atoms": 0.5, "formation_energy_eV_per_atom": -0.765, "structure_is_from": "Alexandria"}, {"formula": "Sc11Ga2Ge8", "space_group": "I4/mmm", "share_of_atoms": 0.292, "formation_energy_eV_per_atom": -0.907, "structure_is_by_analogy": true}, {"formula": "RuAl2", "space_group": "Fddd", "share_of_atoms": 0.167, "formation_energy_eV_per_atom": -0.769, "structure_is_from": "the Materials Project"}, {"formula": "ScGa2", "space_group": "Imma", "share_of_atoms": 0.042, "formation_energy_eV_per_atom": -0.624, "structure_is_from": "the Materials Project"}], "energy_above_that_mixture_meV_per_atom": 5}, "notes_on_the_results": {"notes": ["The formation energy is relative to hcp Sc (ferromagnetic in r²SCAN, unlike the real metal; the moments lower that metal by about 40 meV per Sc atom), hcp Ru, α-Ga, fcc Al and diamond Ge.", "No lower state came from starting with parallel spins.", "It has no gap, as the valence and conduction bands overlap, by at least 0.66 eV."]}, "run_times": {"relaxation_and_ground_state": ["The learned potential PET-MAD, first guess at the structure, which DFT may not use (9 atoms): 13 s on 4 vCPUs (AMD EPYC).", "r²SCAN single point, 5 runs (9 atoms): from 11 s (224 k-points, light settings) to 24 s (648 k-points) on 4 vCPUs (AMD EPYC), summing to 96 s.", "r²SCAN relaxation, 2 runs (9 atoms): 16 s (648 k-points, 4 steps) and 17 s (240 k-points, 5 steps) on 16 vCPUs (AMD EPYC).", "r²SCAN single point with band energies, 2 runs (9 atoms, 288 k-points): 15 s (bands at 237 k-points) and 27 s (bands at 819 k-points) on 16 vCPUs (AMD EPYC).", "r²SCAN single point with band energies (9 atoms, 288 k-points, bands at 39 k-points): 22 s on 4 vCPUs (AMD EPYC).", "Together these used 29 vCPU-minutes."]}}